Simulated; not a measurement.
{"formula": "GaCrV3Se8", "space_group": "R3m", "property": "a calculation that gave no result", "of": {"calculation": "a fit to the energies of spin orders", "settings": {"transition": "Curie"}}, "method": {"name": "a fit to the energies of spin orders, for the crystal as relaxed in r²SCAN", "program": "The DFT code for the ground state"}, "notes": ["The remaining notes are on the crystal's structure and ground state.", "r²SCAN can choose the wrong magnetic order, or give one to a crystal that really has none."], "caution": "The crystal's structure or ground state is in some doubt; see the notes after the results.", "structure": {"cell": {"a": 7.292, "c": 18.063}, "sites": [["Ga", "3a", 0, 0, 0], ["Cr", "3a", 0, 0, 0.3761], ["V", "9b", 0.1896, 0.8104, 0.2012], ["Se", "3a", 0, 0, 0.1347], ["Se", "3a", 0, 0, 0.6253], ["Se", "9b", 0.1641, 0.8359, 0.4531], ["Se", "9b", 0.178, 0.822, 0.9501]], "relaxed_in": "r²SCAN", "starting_structure": "a calculated one from the Alexandria database"}, "ground_state": {"method": "r²SCAN", "program": "dft", "energy_above_hull_meV_per_atom": 0, "magnetic_order": "ferromagnetic"}, "notes_on_the_results": {"notes": ["The calculation in r²SCAN gave no ordering temperature. The couplings were to be fitted to the energies of collinear orders. 13 runs were made, in cells of up to 26 atoms, of which 5 are left out, for moments that changed their sizes or directions. The k-meshes have 32 to 64 points. That leaves too few to fix the couplings, so there are no values. Spins that turn over or change size with their order don't follow a Heisenberg model.", "The remaining notes are on the crystal's structure and ground state.", "Calculated moments can open a gap as narrow as this crystal's in one that is really a metal, as r²SCAN's do in TaSe₂, though a real gap may also be wider."]}, "run_times": {"this_calculation": ["r²SCAN single point, 6 runs (spin-polarised): from 27 s to 75 s (both of those: 13 atoms, 4×4×4 k-mesh) on 4 vCPUs (AMD EPYC), summing to 4.3 min.", "r²SCAN single point, 7 runs (26 atoms, 36 k-points, spin-polarised): 28 s to 2.8 min each on 16 vCPUs, summing to 6.7 min.", "Together these used 2.1 vCPU-hours."]}}